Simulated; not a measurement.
{"formula": "Sc2Zr3Zn2", "space_group": "R3m", "property": "optical response and colour of a metal", "method": {"name": "r²SCAN", "program": "dft", "known_error": "In our tests on 21 metals, its reflectance near 633 nm missed the measured one by 4 percentage points in the median, but by 19 to 28 in copper, TiN and AuAl₂, and in an earlier test by 38 in VN."}, "notes": ["The spectrum is that of independent particles, without local fields or spin–orbit coupling. The free electrons' damping isn't calculated, but taken as 0.1 eV. The transitions between bands are smeared by 0.1 eV, and their lifetimes, which would smooth peaks and dips, are left out.", "A reflectance is a flat surface's at normal incidence, and the colour is that of its mirror reflection in daylight. They and ε are means over polarisations. The film is free-standing and has that mean ε, and the sunlight is AM1.5G. The sphere is far smaller than the wavelength, and a value for a range is a mean over photon energy.", "The lowest plasmon is taken as the first energy at which ε₁ rises through zero with an ε₂ under 2, or under 5 if that zero is sharp. The strongest peak of energy loss can lie far higher. Over 8 eV ε₁ often grazes zero, so the plasmon can be many eV wide, and another zero could have counted. Its energy hasn't been tested against measurement."], "values": {"unscreened_plasma_energy_of_free_electrons_eV": 1.48, "least_unscreened_plasma_energy_over_polarisations_eV": 1.12, "polarisation_of_plasmon_and_onset": "across c", "lowest_plasmon_eV": 14.26, "interband_onset_eV": null, "reflectance_percent": {"450 nm": 56, "550 nm": 61, "633 nm": 58, "650 nm": 58}, "permittivity_at_633_nm": {"ε1": 2.5, "ε2": 29}, "interband_ε2": {"0.5 eV": 89, "0.75 eV": 48, "1 eV": 44, "1.25 eV": 31, "1.5 eV": 33, "2 eV": 29, "3 eV": 16, "5 eV": 6.7}, "colour_CIELAB": {"L*": 82, "a*": -3, "b*": 3, "C*": 5}, "sunlight_absorbed_by_an_opaque_piece_percent": 40, "daylight_through_a_10_nm_film_percent": 16, "width_of_hyperbolic_range_eV": 0.0, "absorption_of_a_small_sphere_in_water_um2_per_um3": {"400 to 700 nm": 13, "700 to 1350 nm": 4.0}, "mean_interband_ε2_from_800_to_2500_nm": 45}, "structure": {"cell": {"a": 4.823, "c": 21.583}, "sites": [["Sc", "3a", 0, 0, 0], ["Sc", "3a", 0, 0, 0.4255], ["Zr", "3a", 0, 0, 0.164], ["Zr", "3a", 0, 0, 0.5742], ["Zr", "3a", 0, 0, 0.8373], ["Zn", "3a", 0, 0, 0.2952], ["Zn", "3a", 0, 0, 0.7058]], "relaxed_in": "r²SCAN", "starting_structure": "a calculated one from the Open Quantum Materials Database"}, "ground_state": {"method": "r²SCAN", "program": "dft", "energy_above_hull_meV_per_atom": 62, "magnetic_order": "none"}, "notes_on_the_results": {"notes": ["The free electrons' plasma energy is 1.48 eV (1.6 across c and 1.1 along c). The plasmon is given for light polarised across c, where the crystal conducts best. With the transitions between bands, the lowest plasmon lies at 14.26 eV, where that polarisation's ε₁ rises through zero and ε₂, with the free electrons' part, is 0.41.", "For light polarised across c, the ε₂ of the transitions between bands is already over 1 at 0.3 eV, the lowest energy that is looked at, so no onset is given. A clear window, in which it stays under 1 just above the plasmon, is looked for only where the plasmon lies under 5 eV.", "The absorption of a small sphere of it in water has no strong, clear peak between 0.5 and 5 eV, but rises to 80 μm² per μm³ by 5 eV. The sphere's plasmon needs ε₁ near −3.5 and a small ε₂."]}, "run_times": {"this_property": ["r²SCAN single point with independent-particle optics (7 atoms, 500 k-points, 109 bands, k·p interpolation between the k-points): 77 s on 4 vCPUs (AMD EPYC)."]}}